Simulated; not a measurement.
{"formula": "Fe14NiIr", "space_group": "Cmmm", "property": "Mössbauer parameters", "of": {"nucleus": "193Ir"}, "method": {"name": "r²SCAN", "program": "dft", "known_error": "These runs use the DFT code's usual PAW data, as the ground state did."}, "notes": ["The hyperfine field rests on the calculated magnetic order, leaves out its orbital and dipolar parts, which can be as large, and isn't given as a value. It has hardly been tested at this nucleus, and may be several times off.", "Spin–orbit coupling is left out, which can move the gradients at and beside Ir. In our tests it moved some heavy elements' by next to nothing, and Bi's in Bi₂Se₃ by over half.", "The gradients are those of the magnetic state, whose order, uneven filling of the orbitals or slight distortion can give a site a gradient or an asymmetry that the structure's symmetry forbids.", "The remaining notes are on the crystal's structure and ground state.", "r²SCAN puts the magnetic metals Cr, Fe and Co too low in energy beside many of their compounds, so one that has been made can seem unstable, most of all where that element is among its competing phases.", "The magnetic orders were compared without spin–orbit coupling, which is strong on Ir, and can change which is lowest.", "r²SCAN can give a metal moments that are too large, or that the real one lacks, and can choose the wrong order."], "structure": {"cell": {"a": 5.745, "b": 8.192, "c": 8.121}, "sites": [["Fe", "2a", 0, 0, 0], ["Fe", "2b", 0.5, 0, 0], ["Fe", "4e", 0.25, 0.25, 0], ["Fe", "4f", 0.25, 0.25, 0.5], ["Fe", "8n", 0, 0.2498, 0.2489], ["Fe", "8o", 0.2529, 0, 0.2451], ["Ni", "2c", 0.5, 0, 0.5], ["Ir", "2d", 0, 0, 0.5]], "relaxed_in": "r²SCAN", "starting_structure": "a calculated one from the Alexandria database"}, "values": {"sites": {"Ir": {"isomer_shift_mm_per_s": 1.11, "quadrupole_splitting_mm_per_s": 2.12, "Vzz_1e21_V_per_m2": 13.6, "asymmetry": 0.22, "Vzz_axis": "along a", "contact_hyperfine_field_T": null}}}, "ground_state": {"method": "r²SCAN", "program": "dft", "energy_above_hull_meV_per_atom": 8, "magnetic_order": "ferromagnetic"}, "notes_on_the_results": {"notes": ["The parameters are for atoms at rest. Velocities are for the γ ray of 73 keV. The splitting has the sign of eQVzz, for the ground level's tabulated quadrupole moment Q of +751 mb (Stone, IAEA, INDC(NDS)-0833, 2021).", "At Ir the calculation gives a contact hyperfine field of −140.1 T, counted as positive along the crystal's net spin moment.", "By Löwdin's projections in the DFT code, Ir's d orbitals hold 8.16 electrons, and dxy + dx²−y² − (dxz + dyz)/2 − dz² is +0.02, with z along the axis of Vzz. These counts move charge from anions to cations, so they compare only between sites with like neighbours, and to about 0.03 electron. A positive imbalance makes Vzz more positive, but uneven p orbitals, which aren't counted, often outweigh it.", "The isomer shift is against Ir metal, from the density at the nucleus by a straight line that is fitted to the measured shifts of 7 sites. So few sites make the known error itself unsure, and five of them are complex ions, which we calculated in salts of our own choice."]}, "run_times": {"this_property": ["r²SCAN single point with electric field gradients (16 atoms, 968 k-points, spin-polarised): 79 s on 16 vCPUs (Intel Xeon).", "r²SCAN single point with electric field gradients on a coarser k-mesh as a check (16 atoms, 500 k-points, spin-polarised): 31 s on 16 vCPUs (Intel Xeon).", "r²SCAN single point (16 atoms, 1,024 k-points, spin-polarised): 3.6 min on 16 vCPUs (Intel Xeon).", "Together these used 86 vCPU-minutes."]}}